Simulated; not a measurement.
{"formula": "NaUBrCl4", "space_group": "C2/m", "property": "Bader charges", "method": {"name": "r²SCAN+U (U = 1 eV on uranium), with Bader's analysis of the density", "program": "our DFT code", "known_error": "In our tests on over 100 crystals, our DFT code's and VASP's mean charges of an element differed by 0.01 e in the median, and by about 0.3 e at most, in perchlorates, where our DFT code's match a calculation with all the electrons."}, "notes": ["Sites are numbered by element in the order of the structure's list, and are given only where an element's atoms differ by 0.05 e or more.", "A Bader charge is not an oxidation state: in a salt it's usually smaller, and in an alloy it also counts how the atoms share the space.", "Our own script averages the atoms' charges, and gives any maximum of the density on a bond between two like atoms of a non-metal or metalloid to those atoms.", "The values leave out spin–orbit coupling.", "The remaining notes are on the crystal's structure and ground state.", "The ground state's moments on uranium are the spins alone, without the orbital moments that spin–orbit coupling brings. The real moments on uranium, and their order, may be quite different, or they may vanish.", "In our tests on UO₂, CeO₂ and CeF₃, the gap in r²SCAN+U was about 1 to 3 eV too narrow (against the measured gaps in Chen and Kaltsoyannis, J. Phys. Chem. C 126, 11426, 2022; Lukens et al., Chemical Science, 2023; and Itoh et al., Journal of Luminescence, 2009).", "With spin–orbit coupling a gap in r²SCAN+U is usually too narrow, so it needn't be nearer the real one than the gap without.", "r²SCAN+U can choose the wrong magnetic order, or give one to a crystal that really has none."], "caution": "The crystal's structure or ground state is in some doubt; see the notes after the results.", "structure": {"cell": {"a": 12.186, "b": 8.989, "c": 9.944, "beta": 111.1}, "sites": [["Na", "4i", 0.1141, 0, 0.3865], ["U", "4i", 0.3603, 0, 0.7885], ["Br", "4i", 0.3821, 0, 0.0863], ["Cl", "4i", 0.1266, 0, 0.6749], ["Cl", "4i", 0.3588, 0, 0.5292], ["Cl", "8j", 0.1321, 0.2134, 0.1996]], "relaxed_in": "r²SCAN+U (U = 1 eV on uranium)", "starting_structure": "a calculated one from the Alexandria database"}, "values": {"mean_charges_e": {"Na": 0.9, "U": 2.4, "Br": -0.6, "Cl": -0.67}, "charges_of_unlike_sites_e": {"Cl1": -0.73, "Cl2": -0.66, "Cl3": -0.65}, "mean_basin_volumes_Å3": {"Na": 10.1, "U": 19.5, "Br": 40.3, "Cl": 36.5}}, "ground_state": {"method": "r²SCAN+U", "program": "our DFT code", "energy_above_hull_meV_per_atom": 40, "magnetic_order": "ferromagnetic", "kind_of_order_is_decided_in_this_method": false}, "notes_on_the_results": {"notes": ["The basins leave out 15% of the cell, where the density is under 0.001 electrons per bohr³.", "The remaining notes are on the crystal's structure and ground state.", "The magnetic order is undecided, since the lowest states are too close to rank with confidence."]}, "run_times": {"this_property": ["Our DFT code, r²SCAN+U single point with Bader charges (14 atoms, 72 k-points, spin-polarised): 65 s on 16 vCPUs (Intel Xeon)."]}}